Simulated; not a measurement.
{"material": "amorphous Si₅₆B₂₂P₂₂ oxide", "family": "silicate glasses and oxynitrides", "design": {"base": "Si", "second": "B", "second_percent": 22, "third": "P", "third_percent": 22, "fourth": null, "fourth_percent": 0, "nitrogen": 0}, "nominal_atomic_percent": {"B": 7.33, "O": 66.67, "P": 7.33, "Si": 18.67}, "method": "One cell of this glass, which learned potentials quenched from the melt and DFT then relaxed. One cell's values scatter about the glass's. Springs kept the hot anions from pairing. So fast a quench leaves more disorder than a real glass has, and the composition may really crystallise or unmix. VASP then calculated the cells in r²SCAN+rVV10 at one k-point, without spin. A cell counts as relaxed if no force is over 0.15 eV/Å. A learned potential proposes how the ions follow a strain or a field, and directions in which it slides are pinned. That can leave one cell's modulus a fifth too high. The moduli are Voigt's averages, an upper bound. Neighbours are counted within 1.32 times the cation's usual distance to its three nearest anions, and their means are over the cations. The mean bond length averages each kind of bond's median. The formation energy is from the elements' crystals and molecules, whose runs had their own cutoff and k-meshes, with no correction. The electrons' responses are plain r²SCAN's. The spectrum is of independent electrons on a finer mesh, with the empty bands raised by HSE06's shift. Tauc's line is fitted where α is 30,000 to 200,000 per cm, and no gap is given where it ends well below the cells' lowest transitions. The index is at 633 nm, from ε∞ in a finite field, with that spectrum's dispersion.", "check_against_measurements": {"summary": "Against measurements on dense films and bulk glasses of oxides and oxynitrides, this method's mean error, and its root-mean-square error in a change, were: density 1% low and 5% (45 cases); Young's modulus 18% low and 21% (29 cases); index 1% high and 3% (34 cases); dielectric constant κ 3% low and 37% (76 cases); Tauc gap 13% low and 23% (31 cases, and 1 with no value). Over amorphous materials of all sorts, they were 1% high and 2% for 50 bond lengths, and 1% high and 13% for 53 coordination numbers. No formation energy or thermal conductivity was compared.", "properties": {"density": {"bar": "met", "least_change_taken_as_resolved": "12%"}, "Young's modulus": {"bar": "missed, with an error in a change of 21% (23% among films), against a bar of 11% and 64% for predicting no change", "least_change_taken_as_resolved": "26%"}, "refractive index": {"bar": "missed, with an error in a change of 4.1% among films, against a bar of 3.5% and 19% for predicting no change", "least_change_taken_as_resolved": "7%"}, "dielectric constant κ": {"bar": "missed, with an error in a change of 37% (45% among films), against a bar of 15% and 90% for predicting no change", "least_change_taken_as_resolved": "57%"}, "Tauc gap": {"bar": "missed, with an error in a change of 23%, against a bar of 9% and 39% for predicting no change", "least_change_taken_as_resolved": "26%"}, "mean bond length": {"bar": "missed, with an error in a change of 2.7% among films, against a bar of 2% and 22% for predicting no change", "least_change_taken_as_resolved": "4%"}, "mean coordination number": {"bar": "missed, with an error in a change of 13% (15% among films), against a bar of 10% and 69% for predicting no change", "least_change_taken_as_resolved": "17%"}}}, "atoms_in_the_cell": {"B": 7, "O": 64, "P": 7, "Si": 18}, "density_g_per_cm3": 2.176, "youngs_modulus_gpa": 53.513, "mean_coordination": 3.906, "mean_bond_length_angstrom": 1.558, "formation_energy_ev_per_atom": -2.701, "bulk_modulus_gpa": 34.304, "shear_modulus_gpa": 21.578, "failures": [], "structure_from_the_learned_potential": {"cubic_cell_side_angstrom": 11.156, "positions_angstrom": {"B": [[10.698, 5.411, 3.179], [2.063, 0.118, 10.543], [3.108, 3.399, 1.738], [6.894, 5.232, 7.567], [5.255, 3.417, 0.465], [9.236, 9.491, 9.269], [9.78, 5.901, 0.068]], "O": [[5.912, 4.248, 1.402], [3.39, 11.027, 10.54], [9.256, 0.396, 2.286], [10.761, 8.114, 4.985], [0.475, 6.294, 2.651], [5.324, 5.923, 3.264], [4.846, 3.218, 8.131], [1.552, 1.358, 10.525], [10.136, 5.619, 4.398], [1.173, 10.213, 10.525], [6.097, 3.506, 3.789], [5.669, 8.342, 5.876], [10.965, 6.005, 10.602], [9.782, 6.646, 6.869], [4.033, 2.96, 0.7], [10.863, 10.394, 3.832], [2.504, 6.101, 10.458], [3.578, 3.303, 3.073], [0.178, 8.391, 1.109], [3.337, 5.155, 6.918], [9.434, 9.291, 10.852], [1.249, 3.871, 10.235], [7.522, 5.497, 2.802], [10.632, 2.585, 0.504], [7.513, 6.452, 7.665], [4.521, 10.784, 1.704], [1.213, 5.615, 8.292], [5.893, 9.84, 3.739], [6.322, 7.764, 1.656], [1.581, 8.643, 3.351], [4.299, 3.117, 5.597], [9.099, 4.746, 0.212], [0.816, 7.996, 9.369], [1.796, 10.02, 8.188], [1.831, 2.86, 1.533], [8.197, 10.399, 9.102], [10.37, 4.325, 2.464], [2.61, 7.714, 7.104], [5.981, 3.198, 10.525], [2.949, 4.98, 1.546], [6.418, 10.482, 6.213], [9.207, 8.976, 2.202], [8.193, 0.973, 11.092], [10.522, 10.005, 8.79], [8.348, 2.786, 1.79], [5.923, 5.05, 6.616], [8.275, 10.154, 4.411], [3.924, 10.022, 6.581], [2.581, 7.407, 1.397], [5.999, 11.0, 10.602], [7.342, 7.81, 4.137], [6.934, 1.557, 8.81], [7.217, 4.228, 8.44], [1.562, 9.77, 5.673], [1.059, 6.075, 5.826], [8.191, 8.567, 6.375], [4.818, 1.113, 3.925], [6.685, 7.271, 10.352], [4.654, 6.397, 0.402], [4.739, 8.798, 0.04], [5.506, 9.228, 8.349], [9.265, 7.007, 0.758], [6.702, 0.822, 2.204], [8.985, 8.134, 8.73]], "P": [[9.799, 8.464, 0.877], [8.567, 7.544, 7.38], [6.191, 4.68, 2.825], [5.413, 9.496, 6.909], [5.713, 7.617, 0.208], [0.752, 9.447, 9.218], [3.153, 6.167, 0.682]], "Si": [[4.578, 4.136, 6.813], [7.338, 0.358, 9.849], [10.722, 6.613, 5.54], [6.662, 6.974, 3.035], [6.243, 3.006, 8.947], [1.056, 2.665, 0.145], [2.515, 9.322, 6.894], [4.68, 10.452, 0.131], [2.103, 6.175, 7.063], [0.62, 9.267, 4.509], [4.612, 2.68, 4.095], [1.169, 7.654, 2.183], [1.116, 5.421, 9.858], [8.094, 1.203, 1.521], [9.617, 3.596, 1.241], [5.508, 11.155, 2.95], [6.934, 9.272, 5.012], [9.346, 10.293, 3.274]]}}, "structure_relaxed_by_dft": {"cubic_cell_side_angstrom": 11.161, "positions_angstrom": {"B": [[10.711, 5.424, 3.162], [2.058, 0.114, 10.562], [3.104, 3.401, 1.74], [6.9, 5.236, 7.569], [5.257, 3.415, 0.466], [9.233, 9.488, 9.276], [9.766, 5.904, 0.066]], "O": [[5.908, 4.249, 1.408], [3.376, 10.988, 10.566], [9.254, 0.403, 2.289], [10.771, 8.122, 4.954], [0.492, 6.307, 2.65], [5.329, 5.919, 3.262], [4.848, 3.234, 8.143], [1.569, 1.36, 10.552], [10.145, 5.628, 4.385], [1.142, 10.23, 10.53], [6.104, 3.499, 3.779], [5.67, 8.343, 5.889], [10.957, 6.005, 10.608], [9.796, 6.678, 6.86], [4.034, 2.955, 0.703], [10.879, 10.407, 3.822], [2.497, 6.096, 10.467], [3.582, 3.305, 3.074], [0.172, 8.398, 1.115], [3.33, 5.16, 6.926], [9.436, 9.283, 10.861], [1.244, 3.874, 10.24], [7.529, 5.487, 2.806], [10.625, 2.588, 0.499], [7.534, 6.45, 7.648], [4.533, 10.763, 1.709], [1.204, 5.628, 8.296], [5.912, 9.848, 3.755], [6.338, 7.751, 1.648], [1.6, 8.659, 3.346], [4.312, 3.134, 5.596], [9.075, 4.752, 0.2], [0.817, 8.001, 9.4], [1.788, 10.016, 8.205], [1.82, 2.882, 1.535], [8.198, 10.4, 9.112], [10.375, 4.356, 2.424], [2.61, 7.719, 7.121], [5.985, 3.208, 10.53], [2.969, 4.987, 1.542], [6.424, 10.481, 6.23], [9.209, 8.989, 2.201], [8.184, 0.97, 11.099], [10.524, 9.993, 8.796], [8.34, 2.793, 1.785], [5.918, 5.063, 6.628], [8.296, 10.152, 4.423], [3.93, 10.022, 6.61], [2.59, 7.412, 1.389], [5.987, 11.016, 10.591], [7.347, 7.808, 4.141], [6.939, 1.563, 8.812], [7.224, 4.235, 8.446], [1.555, 9.769, 5.689], [1.06, 6.092, 5.824], [8.189, 8.571, 6.379], [4.82, 1.112, 3.926], [6.705, 7.238, 10.362], [4.653, 6.406, 0.392], [4.779, 8.792, 0.031], [5.523, 9.23, 8.356], [9.272, 7.012, 0.775], [6.697, 0.821, 2.201], [8.981, 8.132, 8.732]], "P": [[9.801, 8.466, 0.885], [8.573, 7.549, 7.38], [6.196, 4.674, 2.822], [5.42, 9.496, 6.918], [5.731, 7.6, 0.201], [0.746, 9.449, 9.236], [3.155, 6.17, 0.676]], "Si": [[4.575, 4.148, 6.82], [7.336, 0.358, 9.848], [10.728, 6.624, 5.525], [6.671, 6.967, 3.037], [6.25, 3.014, 8.954], [1.046, 2.669, 0.145], [2.514, 9.326, 6.909], [4.688, 10.444, 0.133], [2.096, 6.181, 7.067], [0.632, 9.28, 4.499], [4.617, 2.682, 4.095], [1.181, 7.665, 2.179], [1.101, 5.425, 9.861], [8.091, 1.208, 1.524], [9.608, 3.604, 1.227], [5.512, 11.155, 2.956], [6.956, 9.27, 5.028], [9.355, 10.306, 3.276]]}}, "run_times": ["melt and quench on the learned potential PET-MAD-S 1.6 (with VASP's single points, to correct its pressure), 6 runs (96 to 102 atoms): 4,456 to 8,124 s each on 4 vCPUs (AMD EPYC, Intel Xeon).", "r²SCAN+rVV10 relaxation in VASP, 6 runs (96 to 102 atoms): 275 to 678 s each on 16 vCPUs (AMD EPYC, Intel Xeon).", "r²SCAN response to a field in VASP, 4 runs (96 to 102 atoms): 1,501 to 2,157 s each on 16 vCPUs (AMD EPYC).", "r²SCAN response to a field in VASP (again, by damped steps, as the Born charges had missed their sum rule), 2 runs (99 atoms): 1,676 to 3,863 s each on 16 vCPUs (AMD EPYC).", "r²SCAN+rVV10 force constants in VASP, 4 runs (96 to 102 atoms): 467 to 969 s each on 16 vCPUs (AMD EPYC).", "r²SCAN+rVV10 elastic constants in VASP, 6 runs (96 to 102 atoms): 670 to 2,261 s each on 16 vCPUs (AMD EPYC, Intel Xeon).", "HSE06 levels in VASP, 4 runs (96 to 102 atoms): 111 to 194 s each on 16 vCPUs (AMD EPYC, Intel Xeon).", "r²SCAN optical spectrum in VASP, 4 runs (96 to 102 atoms): 578 to 801 s each on 16 vCPUs (AMD EPYC, Intel Xeon)."]}